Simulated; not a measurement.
{"formula": "Sr2CaMg3Sn4", "space_group": "P-4m2", "property": "Bader charges", "method": {"name": "r²SCAN, with Bader's analysis of the density", "program": "our DFT code", "known_error": "In our tests on over 100 crystals, our DFT code's and VASP's mean charges of an element differed by 0.01 e in the median, and by about 0.3 e at most, in perchlorates, where our DFT code's match a calculation with all the electrons."}, "notes": ["Sites are numbered by element in the order of the structure's list, and are given only where an element's atoms differ by 0.05 e or more.", "A Bader charge is not an oxidation state: in a salt it's usually smaller, and in an alloy it also counts how the atoms share the space.", "Our own script averages the atoms' charges, and gives any maximum of the density on a bond between two like atoms of a non-metal or metalloid to those atoms.", "Electrons between the atoms, as in an electride, count as an atom's unless the density has a maximum there.", "The values leave out spin–orbit coupling."], "structure": {"cell": {"a": 4.88, "c": 12.452}, "sites": [["Sr", "2g", 0, 0.5, 0.2626], ["Ca", "1a", 0, 0, 0], ["Mg", "1b", 0.5, 0.5, 0], ["Mg", "2g", 0, 0.5, 0.6326], ["Sn", "1c", 0.5, 0.5, 0.5], ["Sn", "1d", 0, 0, 0.5], ["Sn", "2g", 0, 0.5, 0.8526]], "relaxed_in": "r²SCAN", "starting_structure": "a calculated one from the Alexandria database"}, "values": {"mean_charges_e": {"Sr": 1.4, "Ca": 1.3, "Mg": 1.4, "Sn": -2.08}, "charges_of_unlike_sites_e": {"Mg1": 1.36, "Mg2": 1.42, "Sn1": -1.52, "Sn2": -1.49, "Sn3": -2.65}, "mean_basin_volumes_Å3": {"Sr": 23.2, "Ca": 15.4, "Mg": 9.0, "Sn": 51.9}}, "ground_state": {"method": "r²SCAN", "program": "our DFT code", "energy_above_hull_meV_per_atom": 93, "magnetic_order": "none"}, "run_times": {"this_property": ["Our DFT code, r²SCAN single point with Bader charges (10 atoms, 294 k-points): 38 s on 4 vCPUs (Intel Xeon)."]}}